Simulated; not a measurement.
{"formula": "BaCuZnGa", "space_group": "R3m", "property": "optical response and colour of a metal", "method": {"name": "r²SCAN", "program": "dft", "known_error": "In our tests on 21 metals, its reflectance near 633 nm missed the measured one by 4 percentage points in the median, but by 19 to 28 in copper, TiN and AuAl₂, and in an earlier test by 38 in VN."}, "notes": ["The spectrum is that of independent particles, without local fields or spin–orbit coupling. The free electrons' damping isn't calculated, but taken as 0.1 eV. The transitions between bands are smeared by 0.1 eV, and their lifetimes, which would smooth peaks and dips, are left out.", "A reflectance is a flat surface's at normal incidence, and the colour is that of its mirror reflection in daylight. They and ε are means over polarisations. The film is free-standing and has that mean ε, and the sunlight is AM1.5G. The sphere is far smaller than the wavelength, and a value for a range is a mean over photon energy. The dip is the lowest clear local minimum from 390 to 750 nm, and its place is only rough.", "r²SCAN puts the filled d bands of Cu too high, so any transitions from them begin too low, in a true metal by some tenths of an eV.", "The lowest plasmon is taken as the first energy at which ε₁ rises through zero with an ε₂ under 2, or under 5 if that zero is sharp. The strongest peak of energy loss can lie far higher. Over 8 eV ε₁ often grazes zero, so the plasmon can be many eV wide, and another zero could have counted. Its energy hasn't been tested against measurement."], "values": {"unscreened_plasma_energy_of_free_electrons_eV": 4.5, "least_unscreened_plasma_energy_over_polarisations_eV": 3.0, "polarisation_of_plasmon_and_onset": "across c", "lowest_plasmon_eV": 10.08, "interband_onset_eV": null, "reflectance_percent": {"450 nm": 34, "550 nm": 56, "633 nm": 56, "650 nm": 54}, "permittivity_at_633_nm": {"ε1": -6.1, "ε2": 14}, "dip_in_reflectance": {"wavelength_nm": 420, "reflectance_percent": 33}, "interband_ε2": {"0.5 eV": 41, "0.75 eV": 27, "1 eV": 39, "1.25 eV": 22, "1.5 eV": 17, "2 eV": 13, "3 eV": 7.7, "5 eV": 5.0}, "plasmonic_quality_−ε1/ε2_at_633_nm": 0.43, "colour_CIELAB": {"L*": 79, "a*": -4, "b*": 20, "C*": 21}, "sunlight_absorbed_by_an_opaque_piece_percent": 42, "daylight_through_a_10_nm_film_percent": 42, "width_of_hyperbolic_range_eV": 0.0, "absorption_of_a_small_sphere_in_water_um2_per_um3": {"400 to 700 nm": 25, "700 to 1350 nm": 6.9}, "mean_interband_ε2_from_800_to_2500_nm": 28}, "structure": {"cell": {"a": 4.304, "c": 17.67}, "sites": [["Ba", "3a", 0, 0, 0], ["Cu", "3a", 0, 0, 0.1852], ["Zn", "3a", 0, 0, 0.5115], ["Ga", "3a", 0, 0, 0.8064]], "relaxed_in": "r²SCAN", "starting_structure": "a calculated one from the Alexandria database"}, "ground_state": {"method": "r²SCAN", "program": "dft", "energy_above_hull_meV_per_atom": 47, "magnetic_order": "none"}, "notes_on_the_results": {"notes": ["The free electrons' plasma energy is 4.50 eV (5.1 across c and 3.0 along c). The plasmon is given for light polarised across c, where the crystal conducts best. That polarisation's ε₁ first rises through zero at 2.83 eV, but with an ε₂ of 7.6 that is too damped to count as a plasmon. The lowest zero that is sharp, or has little loss, is the plasmon at 10.08 eV.", "Up to 8 eV, the mean ε₂ of the transitions between bands has local peaks of 39 at 1.0 eV and 11 at 3.4 eV. For light polarised across c, the ε₂ of the transitions between bands is already over 1 at 0.3 eV, the lowest energy that is looked at, so no onset is given. A clear window, in which it stays under 1 just above the plasmon, is looked for only where the plasmon lies under 5 eV.", "At 633 nm, by axis, ε is −10 + 17i across c and 1.6 + 8.9i along c. Depending on the polarisation, it reflects 65% across c and 37% along c, a contrast of 28 points.", "Between 0.5 and 5 eV, a small sphere of it in water absorbs with its most prominent peak at 2.60 eV, where its cross-section for each volume is 37 μm² per μm³ and ε is −2.7 + 6.6i for the polarisation that absorbs most. By 5 eV that cross-section has risen further, to 113. The sphere's plasmon needs ε₁ near −3.5 and a small ε₂.", "From 1.66 eV to 2.83 eV, ε₁ is negative for one polarisation and positive for another, and that is the widest of several such stretches. But to count as hyperbolic it has to be larger in size than ε₂ in both, and no such range is 0.05 eV wide. Within that stretch it comes nearest at 2.66 eV, where ε is −1.9 + 6.6i across c and 1.6 + 5.8i along c."]}, "run_times": {"this_property": ["r²SCAN single point with independent-particle optics (4 atoms, 700 k-points, 175-point k-mesh for the optics, 61 bands, k·p interpolation between the k-points): 29 s on 4 vCPUs (AMD EPYC)."]}}